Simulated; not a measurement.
{"formula": "Li2Sr6Cr2ON8", "space_group": "P-1", "property": "orbital make-up of the electronic states", "method": {"name": "r²SCAN, with Löwdin's projections of the states", "program": "our DFT code", "known_error": "In our tests on 61 crystals, our DFT code and VASP agreed within 0.05 eV on a centre and 1 point on a share nine times in ten, but another choice of orbitals often changes a share by 10 to 60% of itself, and typically moves a centre by 0.1 eV, or by 0.3 for an early metal's d and 0.7 for a metal's p."}, "notes": ["Our DFT code projects the states on free atoms' orbitals, made orthogonal by Löwdin's method, and our own script averages over energy, so counts and shares are approximate.", "A shell's centre is the mean energy of the middle 80% of its filled states, over all its element's atoms, and its marks are the means around their 10% and 90% points. Its count includes its share of the bonds, so a formally empty shell has one too.", "What a shell has below the lowest energy that is counted, as in the 2s bands of N, O and F, is left out, so its count can be short.", "Energies are from the valence-band top, and states are counted down to −12 eV. A shell may have gaps between its marks, so its centre is a mean and needn't be a level. Weight in a distant band can pull a mark far out, and the centre too.", "The shares of the highest filled and the lowest empty state are means over any states that are degenerate with them. Those within 0.3 eV can differ, since a flatter band nearby can outweigh that state.", "The rest of the states lies in shells that aren't named, such as most elements' outer s, or in no orbital, as between the atoms. Most metals' empty p shells aren't projected on, so their neighbours' counts and shares take in part of that weight.", "The empty d shell of Sr is projected on for the shares, and not for the counts.", "The d shell of Sr is wide enough to take in part of the neighbours' states, so its weight in the filled states can be too high.", "The remaining notes are on the crystal's structure and ground state.", "The gap in r²SCAN is typically 20 to 30% too narrow, by our tests."], "values": {"filled_shells": {"Cr 3d": {"electrons_per_atom": 4.2, "centre_eV": -3.19, "lower_mark_eV": -3.6, "upper_mark_eV": -2.6}, "O 2p": {"electrons_per_atom": 5.4, "centre_eV": -1.98, "lower_mark_eV": -2.5, "upper_mark_eV": -1.4}, "N 2p": {"electrons_per_atom": 4.4, "centre_eV": -1.91, "lower_mark_eV": -3.4, "upper_mark_eV": -0.4}}, "shares_within_0.3_eV_of_the_valence_band_top_percent": {"N 2p": 87, "Sr 4d": 7, "O 2p": 3, "Cr 3d": 1, "the rest": 3}, "shares_within_0.3_eV_of_the_conduction_band_bottom_percent": {"Cr 3d": 47, "Sr 4d": 24, "N 2p": 21, "O 2p": 1, "the rest": 7}, "shares_of_the_highest_filled_state_percent": {"N 2p": 92, "Sr 4d": 3, "O 2p": 2, "the rest": 2}, "shares_of_the_lowest_empty_state_percent": {"Cr 3d": 48, "Sr 4d": 29, "N 2p": 16, "O 2p": 2, "the rest": 5}}, "structure": {"cell": {"a": 6.146, "b": 6.823, "c": 7.523, "alpha": 82.3, "beta": 75.16, "gamma": 70.02}, "sites": [["Li", "2i", 0.2746, 0.9906, 0.0912], ["Sr", "2i", 0.2008, 0.6886, 0.4665], ["Sr", "2i", 0.206, 0.6357, 0.929], ["Sr", "2i", 0.299, 0.1197, 0.6986], ["Cr", "2i", 0.2878, 0.2875, 0.2505], ["O", "1a", 0, 0, 0], ["N", "2i", 0.0348, 0.5096, 0.2656], ["N", "2i", 0.214, 0.0696, 0.3562], ["N", "2i", 0.4217, 0.2444, 0.0208], ["N", "2i", 0.4859, 0.3191, 0.3647]], "relaxed_in": "r²SCAN", "starting_structure": "a measured one from the Crystallography Open Database"}, "ground_state": {"method": "r²SCAN", "program": "our DFT code", "energy_above_hull_meV_per_atom": 0, "magnetic_order": "none"}, "run_times": {"this_property": ["Our DFT code, r²SCAN single point with density of states, 2 runs (19 atoms, 80 k-points, 720-point k-mesh for the density of states): 57 to 62 s each on 16 vCPUs (AMD EPYC).", "Of these, the runs added for the analysis of the shells (methods run: r²SCAN) used 15 vCPU-minutes.", "Of these, the runs added for the analysis of the band edges (methods run: r²SCAN) used 17 vCPU-minutes.", "A calculation may also rest on runs that weren't added for it."]}}